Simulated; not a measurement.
{"formula": "CaYPS", "space_group": "R3m", "property": "elastic stiffness", "method": {"name": "r²SCAN, from the stresses under strains of about 1% with the atoms relaxed, at 0 K", "program": "dft", "known_error": "In our tests of r²SCAN on semiconductors and insulators without moments, the bulk modulus was typically 6% from the measured one (167 crystals), and the shear modulus 4%, mostly too high (57)."}, "notes": ["The constants are the independent ones, in Voigt's notation, with x along a and y in the plane of a and b.", "The first three moduli are a polycrystal's, as Hill's means of Reuss's and Voigt's bounds, and they give the sound speeds and the Debye temperature. The hydrostatic bulk modulus is a single crystal's, in the limit of zero pressure. The minimum conductivity is Cahill's estimate of what vibrations alone would carry in the same solid fully disordered, at high temperature, and isn't the crystal's.", "An elastically stable crystal can still have unstable vibrations."], "structure": {"cell": {"a": 4.033, "c": 19.886}, "sites": [["Ca", "3a", 0, 0, 0], ["Y", "3a", 0, 0, 0.4943], ["P", "3a", 0, 0, 0.7523], ["S", "3a", 0, 0, 0.2453]], "relaxed_in": "r²SCAN", "starting_structure": "a calculated one from the Alexandria database"}, "values": {"bulk_modulus_GPa": 70.5, "shear_modulus_GPa": 50.2, "young_modulus_GPa": 122, "poisson_ratio": 0.21, "elastically_stable": true, "elastic_constants_GPa": {"C11": 139, "C12": 35.8, "C13": 40.7, "C33": 124, "C44": 54.3, "C14": 9.2}, "density_g_per_cm3": 3.42, "hydrostatic_bulk_modulus_GPa": 70.5, "bulk_modulus_bounds_GPa": [70.5, 70.6], "shear_modulus_bounds_GPa": [49.4, 50.9], "universal_anisotropy_index": 0.16, "bulk_over_shear_modulus": 1.41, "young_moduli_along_x_y_z_GPa": [119, 119, 105], "linear_compressibilities_along_x_y_z_per_TPa": [4.54, 4.54, 5.1], "longitudinal_sound_speed_km_per_s": 6.34, "transverse_sound_speed_km_per_s": 3.83, "mean_sound_speed_km_per_s": 4.24, "debye_temperature_K": 441, "minimum_lattice_thermal_conductivity_W_per_m_K": 0.95}, "ground_state": {"method": "r²SCAN", "program": "dft", "energy_above_hull_meV_per_atom": 84, "magnetic_order": "none"}, "notes_on_the_results": {"notes": ["The remaining notes are on the crystal's structure and ground state.", "At its size, the gap in r²SCAN is typically 20 to 40% too narrow, by our tests, and can be under half the real one."]}, "run_times": {"this_property": ["r²SCAN relaxation in a fixed cell for the elastic constants, 4 runs (4 atoms, 500 k-points): from 9 s to 15 s (both of those: 4 steps) on 16 vCPUs (AMD EPYC), summing to 47 s."]}}